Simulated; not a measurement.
{"formula": "AcCrSbO6", "space_group": "Cc", "property": "refractive index and optical absorption", "method": {"name": "r²SCAN+U by independent particles, moved to HSE06's gap, without excitons, local fields, phonons or spin–orbit coupling", "program": "dft", "known_error": "We have no test on magnets, and in our tests on 54 other crystals with direct gaps over 1.2 eV, it missed the refractive index measured below the gap by 3% on average."}, "notes": ["The onsets share the error of HSE06's gap. In our tests on 44 magnetic insulators of 3d metals, HSE06 missed the measured gap, mostly an edge of absorption, by 0.7 eV on average, and was usually too wide.", "The remaining notes are on the crystal's structure and ground state.", "In our tests on oxides, the gap in r²SCAN with a U missed measured ones by 0.5 eV on average, and was about as often too wide as too narrow.", "r²SCAN+U can choose the wrong magnetic order, or give one to a crystal that really has none.", "With a U, an order of the d orbitals can distort a crystal far more than it really does."], "caution": "Some of these results are doubtful; see the notes after them.", "values": {"refractive_index_at_long_wavelengths": 2.0, "electronic_permittivity": 3.99, "refractive_index_at_589_nm": 2.06, "refractive_index_at_589_nm_by_polarisation": {"at 30° from c": 2.01, "along b": 2.07, "at 31° from a": 2.1}, "birefringence_at_long_wavelengths": 0.074, "birefringence_at_589_nm": 0.09, "abbe_number": 17, "onset_of_direct_absorption_at_1_per_μm_eV": 2.87, "onset_above_band_gap_eV": 0.05, "onset_of_direct_absorption_at_10_per_μm_eV": 3.9, "direct_absorption_at_589_nm_per_μm": 0, "efficiency_of_an_ideal_solar_cell_0.5_μm_thick_by_direct_absorption_percent": 4.6}, "structure": {"cell": {"a": 5.158, "b": 9.039, "c": 10.751, "beta": 90.71}, "sites": [["Cr", "4a", 0, 0.1637, 0], ["Ac", "4a", 0.0026, 0.496, 0.75], ["Sb", "4a", 0.0095, 0.1653, 0.4999], ["O", "4a", 0.1277, 0.0012, 0.8964], ["O", "4a", 0.193, 0.307, 0.8988], ["O", "4a", 0.2135, 0.3098, 0.3973], ["O", "4a", 0.3161, 0.1911, 0.101], ["O", "4a", 0.3244, 0.1893, 0.6031], ["O", "4a", 0.3987, 0.4903, 0.6023]], "relaxed_in": "r²SCAN+U (U = 1 eV on Cr)", "starting_structure": "a calculated one from the Alexandria database"}, "ground_state": {"method": "r²SCAN+U", "program": "dft", "energy_above_hull_meV_per_atom": 17, "magnetic_order": "antiferromagnetic"}, "notes_on_the_results": {"notes": ["Every transition is moved up by 1.67 eV, which makes the least direct gap 2.84 eV, as in HSE06. The band gap in HSE06 is 2.81 eV, and without phonons nothing is absorbed between the two.", "The transition across r²SCAN+U's least direct gap is weak: its Kane energy 2|p|²/m is 0.02 eV, as a mean over polarisations. No transition at that point up to 3.0 eV higher has a mean Kane energy of 1 eV.", "The polarisations' onsets lie close together: their spread, from where one reaches 1 per μm to where all do, is 0.06 eV.", "Up to 10 eV, the mean ε₂, smoothed by 0.1 eV, has peaks of 0.67 at 3.0 eV, 1.3 at 4.1 eV, 4.0 at 7.0 eV and 4.4 at 8.0 eV.", "Sunlight (AM1.5G) offers 3.0 mA/cm² above the band gap of 2.81 eV, of which a film 500 nm thick on a mirror, with no reflection at its front, absorbs 2.0. With only the radiative loss of a perfect absorber with that gap, a film's efficiency would be 4.6%. That is as uncertain as the absorption near the edge.", "The shift exceeds the gap that it corrects, so the strength of the absorption near the edge is uncertain. Where that absorption is strong, the index is uncertain too, even at long wavelengths. In a magnet one shift for all transitions is crude, and those within an ion's own shell, which colour many such crystals, are missing. If p, d or f levels of Sb form a band edge, spin–orbit coupling mixes them, which can brighten a weak or forbidden transition, though not one that parity forbids.", "The remaining notes are on the crystal's structure and ground state.", "The crystal's relaxation began in space group P-31c with 18 atoms in the primitive cell, and didn't keep that symmetry."]}, "run_times": {"this_property": ["HSE06 single point (36 atoms, 8 k-points, spin-polarised): 63 s on 32 vCPUs (Intel Xeon).", "r²SCAN+U single point with independent-particle optics, 2 runs (36 atoms, 80 k-points, spin-polarised): 4.5 min (1 k-point for the optics, 114 empty bands) and 2.0 h (175 empty bands, k·p interpolation between the k-points) on 16 vCPUs (Intel Xeon).", "Together these used 34 vCPU-hours."]}}